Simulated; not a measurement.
{"formula": "SnTeSe", "space_group": "C2/m", "property": "band gap", "method": {"name": "HSE06, without phonons or spin–orbit coupling, but for the values that name the coupling", "program": "dft", "known_error": "In our tests on 27 semiconductors to which it gave under 1 eV, HSE06 missed the measured gap by 0.2 eV on average."}, "notes": ["HSE06's band edges were sought on its k-mesh, at points where the ground state's bands lie at or near their edges, and where its own levels pointed to a narrower gap. So a place that symmetry doesn't fix is usually taken from those bands, and is only rough.", "The change that spin–orbit coupling makes to the gap is from HSE06 made self-consistent with it.", "The gap with the coupling is the one to compare with measurement.", "In our tests on 16 gaps under 4 eV, HSE06 with the coupling was 0.2 eV narrower than measured on average, and it can be 1 eV narrower in an ionic crystal.", "Coordinates of k are in the reciprocal axes of the conventional cell."], "structure": {"cell": {"a": 14.709, "b": 3.996, "c": 6.862, "beta": 118.46}, "sites": [["Sn", "4i", 0.2519, 0, 0.2457], ["Te", "4i", 0.1119, 0, 0.4384], ["Se", "4i", 0.3684, 0, 0.0366]], "relaxed_in": "r²SCAN+rVV10", "starting_structure": "a calculated one from the Alexandria database"}, "values": {"band_gap_eV": 0.32, "gap_type": "indirect", "valence_top_at": "near k = (0.37, 0, −0.43)", "conduction_bottom_at": "near k = (0.26, 0.45, −0.55)", "least_direct_gap_eV": 0.5, "least_direct_gap_at": "near k = (0.53, 0, −0.18)", "band_gap_with_spin_orbit_eV": 0.19, "least_direct_gap_with_spin_orbit_eV": 0.5}, "ground_state": {"method": "r²SCAN+rVV10", "program": "dft", "energy_above_hull_meV_per_atom": 40, "band_gap_eV": 0.05, "band_gap_with_spin_orbit_eV": 0.0, "magnetic_order": "none"}, "notes_on_the_results": {"notes": ["The remaining notes are on the crystal's structure and ground state.", "Spin–orbit coupling takes the ground state's density of states at the Fermi level from 0.00 to 0.06 per eV per atom."]}, "run_times": {"this_property": ["HSE06 single point with band energies, 9 runs (6 atoms): from 18 s (48 k-points, bands at 9 k-points) to 25 s (108 k-points, bands at 11 k-points) on 16 vCPUs (AMD EPYC), summing to 3.1 min.", "HSE06+SOC single point with band energies, 3 runs (6 atoms, 72 k-points): from 2.2 min (bands at 11 k-points) to 2.2 min (bands at 4 k-points) on 16 vCPUs (AMD EPYC), summing to 6.6 min.", "Together these used 2.6 vCPU-hours."]}}